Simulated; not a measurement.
{"formula": "Sr2Au3In2", "space_group": "Cmcm", "property": "Mössbauer parameters", "of": {"nucleus": "197Au"}, "method": {"name": "r²SCAN", "program": "dft", "known_error": "Those of linear gold(I) were 11 to 38% too small, and those of square-planar gold(III) up to 1.9 mm/s off, most of all where the measured one is near zero."}, "notes": ["Spin–orbit coupling is left out, which can move the gradients at and beside Au and In. In our tests it moved some heavy elements' by next to nothing, and Bi's in Bi₂Se₃ by over half.", "Where the asymmetry is near 1, the signs and Vzz's axis say little.", "The line was fitted to shifts from −1.47 to +2.45 mm/s, so one outside that range may be further off."], "caution": "Some of these results are doubtful; see the notes after them.", "values": {"sites": {"Au1": {"isomer_shift_mm_per_s": null, "quadrupole_splitting_mm_per_s": 1.84, "Vzz_1e21_V_per_m2": 15.7, "asymmetry": 0.82, "Vzz_axis": "along b"}, "Au2": {"isomer_shift_mm_per_s": null, "quadrupole_splitting_mm_per_s": 3.36, "Vzz_1e21_V_per_m2": 29.1, "asymmetry": 0.73, "Vzz_axis": "along a"}}}, "structure": {"cell": {"a": 4.485, "b": 20.299, "c": 7.942}, "sites": [["Sr", "4c", 0, 0.056, 0.25], ["Sr", "4c", 0, 0.8525, 0.25], ["Au", "4c", 0, 0.2261, 0.25], ["Au", "8f", 0, 0.4387, 0.0662], ["In", "8f", 0, 0.3077, 0.5536]], "relaxed_in": "r²SCAN", "starting_structure": "a calculated one from the Alexandria database"}, "ground_state": {"method": "r²SCAN", "program": "dft", "energy_above_hull_meV_per_atom": 3, "magnetic_order": "none"}, "notes_on_the_results": {"notes": ["The parameters are for atoms at rest. Velocities are for the γ ray of 77.3 keV. The splitting has the sign of eQVzz, for the ground level's tabulated quadrupole moment Q of +547 mb (Stone, IAEA, INDC(NDS)-0833, 2021). A site's number counts its element's sites in the structure's order.", "At Au1 the isomer shift comes out as +3.88 mm/s.", "At Au1, a coarser mesh of k-points changes the quadrupole splitting by 0.12 mm/s.", "At Au2 the isomer shift comes out as +5.08 mm/s.", "By Löwdin's projections in the DFT code, Au1's d orbitals hold 9.62 electrons, and dxy + dx²−y² − (dxz + dyz)/2 − dz² is −0.05, with z along the axis of Vzz; Au2's d orbitals hold 9.70 electrons, and dxy + dx²−y² − (dxz + dyz)/2 − dz² is 0.00, with z along the axis of Vzz. These counts move charge from anions to cations, so they compare only between sites with like neighbours, and to about 0.03 electron. A positive imbalance makes Vzz more positive, but uneven p orbitals, which aren't counted, often outweigh it.", "The isomer shift is against a source in Pt, from the density at the nucleus by a straight line that is fitted to the measured shifts of 12 sites. It misses those by nearly a fifth of their range, so the shift isn't given as a value."]}, "run_times": {"this_property": ["r²SCAN single point with electric field gradients (14 atoms, 600 k-points): 1.8 min on 4 vCPUs (Intel Xeon).", "r²SCAN single point with electric field gradients on a coarser k-mesh as a check (14 atoms, 288 k-points): 1.8 min on 4 vCPUs (Intel Xeon).", "r²SCAN single point (14 atoms, 288 k-points): 19 s on 16 vCPUs (AMD EPYC).", "Together these used 20 vCPU-minutes."]}}